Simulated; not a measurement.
{"formula": "LiSc2TaO6", "space_group": "R3", "property": "effective masses", "method": {"name": "r²SCAN without spin–orbit coupling or phonons, as the bare bands' conductivity masses, averaged over each edge's carriers at 300 K", "program": "The DFT code and BoltzTraP2 26.3.1"}, "notes": ["A carrier's mass is the harmonic mean over directions.", "The distance to the next band is the least at one k-point, among the states within 0.1 eV of the edge.", "Spin–orbit coupling on its heavy atoms can change the masses markedly.", "Coordinates of k are in the reciprocal axes of the conventional cell.", "The remaining notes are on the crystal's structure and ground state.", "In a wide-gap oxide of Ti, V, Nb, Ta, Mo or W, the gap in r²SCAN is typically 0 to 15% below the measured edge of absorption, by our tests."], "caution": "Some of these results are doubtful; see the notes after them.", "values": {"electron_mass_mₑ": 4.3, "electron_masses_by_direction_mₑ": {"in the ab plane": 4.6, "along c": 3.8}, "electron_density_of_states_mass_mₑ": 14, "effective_density_of_conduction_states_at_300_K_per_cm3": 1.3e+21, "conduction_bottom_at": "near k = (0.21, 0.26, 0)", "distance_to_the_next_conduction_band_eV": 0.05, "hole_mass_mₑ": 6.0, "hole_masses_by_direction_mₑ": {"in the ab plane": 5.8, "along c": 6.3}, "hole_density_of_states_mass_mₑ": 13, "effective_density_of_valence_states_at_300_K_per_cm3": 1.1e+21, "valence_top_at": "near k = (0.47, 0.05, 0.36)", "distance_to_the_next_valence_band_eV": 0.0}, "structure": {"cell": {"a": 5.278, "c": 14.335}, "sites": [["Li", "3a", 0, 0, 0], ["Sc", "3a", 0, 0, 0.2307], ["Sc", "3a", 0, 0, 0.7296], ["Ta", "3a", 0, 0, 0.5259], ["O", "9b", 0.0028, 0.3522, 0.7995], ["O", "9b", 0.0524, 0.6796, 0.2905]], "relaxed_in": "r²SCAN", "starting_structure": "a calculated one from the Alexandria database"}, "ground_state": {"method": "r²SCAN", "program": "dft", "energy_above_hull_meV_per_atom": 44, "magnetic_order": "none"}, "notes_on_the_results": {"on_the_method": {"known_error": "We have no test on bands as narrow as its electrons' and holes', whose masses depend strongly on the functional, and whose real carriers often hop as small polarons."}}, "run_times": {"this_property": ["r²SCAN single point with band energies, 2 runs (10 atoms, 98 k-points): 4 s (bands at 2 k-points) and 9 s (bands at 78 k-points) on 4 vCPUs (Intel Xeon).", "r²SCAN single point with band energies, 4 runs (10 atoms, 98 k-points): from 11 s to 24 s (both of those: bands at 320 k-points) on 16 vCPUs (Intel Xeon), summing to 62 s.", "BoltzTraP2, band interpolation and Boltzmann transport (10 atoms, 7 bands, 599 irreducible k-points): 11 s on 4 vCPUs (Intel Xeon).", "Together these used 18 vCPU-minutes."]}}